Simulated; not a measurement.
{"formula": "KCr3(SO4)2(OH)6", "space_group": "R-3m", "property": "lattice thermal conductivity", "of": {"temperature_K": 300}, "method": {"name": "the phonons' Boltzmann equation with three-phonon, four-phonon and isotope scattering but none by spins, and wave-like tunnelling between branches, on forces from r²SCAN+U", "program": "The DFT code, phono3py 4.13 and FourPhonon 1.3, with our own scripts for the force constants", "known_error": "Our test against measurement left out runs that failed such a check."}, "notes": ["The crystal is taken as perfectly ordered, and any mixing of its elements on one kind of site, as in a solid solution, would usually lower the conductivity, and greatly if their masses differ widely.", "An element's sites are numbered in the order in which the structure lists them.", "Wavevectors q are in the reciprocal axes of the conventional cell.", "The remaining notes are on the crystal's structure and ground state.", "In our tests on oxides, the gap in r²SCAN with a U missed measured ones by 0.5 eV on average, and was about as often too wide as too narrow.", "r²SCAN+U can choose the wrong magnetic order, or give one to a crystal that really has none."], "caution": "Some of these results are doubtful; see the notes after them.", "values": {"conductivity_W_per_m_K": null}, "structure": {"cell": {"a": 7.244, "c": 17.184}, "sites": [["K", "3a", 0, 0, 0], ["Cr", "9d", 0.5, 0, 0.5], ["H", "18h", 0.1358, 0.8642, 0.5557], ["S", "6c", 0, 0, 0.3055], ["O", "6c", 0, 0, 0.3904], ["O", "18h", 0.1119, 0.8881, 0.7232], ["O", "18h", 0.1277, 0.8723, 0.1354]], "relaxed_in": "r²SCAN+U (U = 1 eV on Cr)", "starting_structure": "a calculated one from the Materials Project"}, "ground_state": {"method": "r²SCAN+U", "program": "dft", "energy_above_hull_meV_per_atom": 0, "magnetic_order": "ferrimagnetic", "kind_of_order_is_decided_in_this_method": false}, "notes_on_the_results": {"notes": ["The conductivity isn't settled, since the mesh of phonons is too coarse for it.", "The solution itself came to 4.02 W/(m K), as a mean over directions. That and the figures below may be far off, and count as no values. The force constants were fitted to the forces in 54 randomly displaced supercells, with Born charges found by perturbation theory with PBEsol+U, on the crystal as relaxed in that, with a U of 2.8 eV on Cr.", "By direction, the solution came to 4.90 W/(m K) in the plane of a and b, and 2.26 along c. These values by direction aren't settled, since the mesh of phonons is too coarse for them.", "The forces are those of the ferrimagnetic state that was calculated, at 0 K. Its spins then have less symmetry than the crystal, so the fit averages the force constants over their domains, and misses the harmonic forces by 0.6%. Heat that the spins carry is left out, and so is their scattering of phonons. That scattering would lower the lattice's part, above all where the spins are disordered. In our test at 300 K, MnF₂, MnO and MnTe, and NiO and Fe₂O₃ with a U, came out at 0.7 to 1.4 times their measured conductivities, but Cr₂O₃ at 3.4 times.", "The heat capacity is 2.42 MJ/(m³ K). In displacements as large as classical thermal motion's, the cubic forces are 15% of the harmonic ones. The strongest bonds set that figure, which says little of a loosely held atom. Over all the modes, most of which carry little heat, the phonons' widths are on average 7.5% of their frequencies, and would be 1.2% without four-phonon scattering. Four-phonon collisions make 20% of the scattering of those that carry the heat.", "Half of the heat is carried by phonons below 71 cm⁻¹, and nine tenths below 155, in a spectrum that reaches 3643 and whose widest gap runs from 1235 to 3594. Half is carried by free paths of over 38 nm, in modes that hold 0.58% of the heat capacity. Half is carried by phonons that are faster than 3.3 km/s, and half by those that live longer than 9.1 ps. These medians follow whichever modes still carry the heat, so more scattering can raise them.", "By frequency, in steps of 50 cm⁻¹ from zero, the shares of the heat are 37, 46, 7, 2, 1, 1, 1 and 2%, with 3% above 400. By branch, counted from the lowest at each wavevector, the first 6 carry 23, 32, 31, 1, 0 and 0%, and the other 72 together 12%.", "These are the 8 modes with the largest shares of the heat on this mesh of 225 wavevectors, each with its number of equivalent wavevectors, its frequency, speed and lifetime, and their joint share: branch 2 at q = (1/5, 0, 0), ×6, 43 cm⁻¹, 3.5 km/s, 29 ps, 8.5%; branch 3 at q = (1/5, 0, 0), ×6, 72 cm⁻¹, 6.0 km/s, 9.5 ps, 8.1%; branch 1 at q = (1/5, 0, 0), ×6, 37 cm⁻¹, 3.5 km/s, 20 ps, 5.9%; branch 3 at q = (0, 1/5, 1/3), ×6, 77 cm⁻¹, 5.5 km/s, 7.9 ps, 4.6%; branch 3 at q = (1/5, 0, 1/3), ×6, 78 cm⁻¹, 5.7 km/s, 6.8 ps, 4.2%; branch 2 at q = (1/5, 0, 1/3), ×6, 48 cm⁻¹, 3.2 km/s, 20 ps, 4.1%; branch 1 at q = (1/5, 0, 1/3), ×6, 41 cm⁻¹, 3.1 km/s, 21 ps, 4.0%; branch 1 at q = (0, 1/5, 1/3), ×6, 41 cm⁻¹, 3.1 km/s, 19 ps, 3.6%. The modes nearest Γ also stand for the longer waves that the mesh misses, so their shares, and those of the lowest frequencies, depend on the mesh. The four-phonon rates are sampled at random, so the lifetime and share of a mode that is scattered mostly that way can be far off.", "It would be 27% higher without four-phonon scattering, the same with one isotope of each element, and the same by relaxation times, which treat every collision as resisting the flow. Tunnelling between modes gives 10% of it, or 0.39 W/(m K), which is left out of the shares of the heat above. Our own correction for the longest sound waves, which phono3py's mesh samples poorly, gives 19% of the conductivity. In grains of 100 nm, whose walls scatter every phonon, it is 2.87 W/(m K), or 71% as much. That includes 0.40 W/(m K) of tunnelling, which was calculated again with the walls' scattering added to the modes' widths. Of the heat in those grains, tunnelling aside, half is carried below 76 cm⁻¹ and nine tenths below 261, and the lowest three branches carry 81%. Tunnelling isn't calculated again for the mean values without four-phonon scattering and with one isotope of each element, but is held at 0.39 W/(m K).", "By the fitted force constants, the lowest optical mode at Γ is 110 cm⁻¹, moving the atoms mostly perpendicular to c, with 80% of its kinetic energy on K and 10% on O; and the lowest mode of the waves that double the cell, at q = (1/2, 0, 1/2), is 70 cm⁻¹, moving the atoms mostly perpendicular to c, with 43% of its kinetic energy on O (22% on O2 and 20% on O3), 26% on Cr and 24% on K. A mode can be low because its atoms are heavy, so these shares needn't show which atom is held most loosely.", "At 300 K its phonons are strongly damped. Heat then also shifts their frequencies, which is left out, and can change the value by a third or more. The widths and the four-phonon share may be too high, and the conductivity too low, since the crystal has stiff bonds, with phonons up to 3643 cm⁻¹, and where such bonds swing, as in a molecular ion, this method can overstate four-phonon scattering. Hydrogen's zero-point motion is large, and its effect on the force constants is left out. In our test, r²SCAN gave LiH 1.5 times its measured conductivity, and NaH 3 times a pressed pellet's.", "A separate calculation of its harmonic spectrum, by frozen waves, found no imaginary mode at its own wavevectors.", "The remaining notes are on the crystal's structure and ground state.", "The magnetic order is undecided, since the lowest states are too close to rank with confidence.", "The gap depends on the order: in r²SCAN+U and on the same k-points, another state, with opposed spins and no net moment, has a gap that is 0.29 eV wider."]}, "run_times": {"this_property": ["Drawing of randomly displaced supercells: 4 s on 4 vCPUs (AMD EPYC).", "r²SCAN+U single point, 58 runs (spin-polarised): from 10 s (78 atoms, 4 k-points) to 41 s (130 atoms, 6 k-points) on 16 vCPUs (AMD EPYC), summing to 18 min.", "PBEsol+U single point (26 atoms, 50 k-points, spin-polarised): 19 s on 4 vCPUs (AMD EPYC).", "PBEsol+U single point (26 atoms, 144 k-points, spin-polarised): 12 s on 16 vCPUs (AMD EPYC).", "PBEsol+U relaxation (26 atoms, 50 k-points, spin-polarised, 7 steps): 16 s on 16 vCPUs (AMD EPYC).", "PBEsol+U single point with band energies, 2 runs (26 atoms, 144 k-points, spin-polarised): 14 s (bands at 21 k-points) and 22 s (bands at 79 k-points) on 16 vCPUs (AMD EPYC).", "PBEsol+U DFPT permittivity and Born charges with their ground state (26 atoms, 60 k-points, further k-points of its own for the field's response, spin-polarised): 50 s on 16 vCPUs (AMD EPYC).", "phono3py and FourPhonon, phonon Boltzmann transport with three-phonon scattering and randomly sampled four-phonon processes, after a fit of force constants to given forces (26 atoms, 225 three-phonon q-points): 3.8 min on 16 vCPUs (AMD EPYC).", "Together these used 6.4 vCPU-hours."]}}